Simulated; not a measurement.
{"formula": "Tl2MgMnF6", "space_group": "Fm-3m", "property": "magnetic ground state among collinear orders", "method": {"name": "r²SCAN+U (U = 1.7 eV on Mn)", "program": "dft", "known_error": "On oxides and halides with a U in our tests, it told rightly whether a magnet has a net moment or is an antiferromagnet in 158 of 184, missed measured ordered moments by 0.3 μB on average, and gave an order to 10 of 11 that really have none. Its competing phases and elements may have used any of our builds. Put on one zero, their energies agreed within 0.13 meV per atom in nine of ten, but about one magnetic run in fifty ended in another state."}, "notes": ["The moments are spins alone, and a site's is that within a sphere whose radius is about 0.4 of its atom's shortest bond.", "The values with spin–orbit coupling rest on a further run, with no atom moved and the spins started along c. All the others leave it out.", "In our tests on five chlorides and bromides, the gap in r²SCAN with a U was up to 1.5 eV too narrow. We have tested no fluoride, whose gap may be several eV too narrow.", "With spin–orbit coupling a gap in r²SCAN+U is usually too narrow, so it needn't be nearer the real one than the gap without."], "caution": "Some of these results are doubtful; see the notes after them.", "values": {"magnetic_order": "antiferromagnetic", "kind_of_order_is_decided_in_this_method": false, "net_moment_μB_per_formula_unit": 0.0, "site_moments_μB": {"Mn": [4.3, -4.3]}, "with_spin_orbit": {"sizes_of_spin_moments_μB": {"Mn": 4.3}}, "without_it_on_the_same_k_points": {"sizes_of_spin_moments_μB": {"Mn": 4.3}}, "list_of_orders": [{"order": "the ground state's order (spins opposed in 2/3 of the Mn–Mn pairs at 5.88 Å)", "energy_meV_per_magnetic_atom": -0.5}, {"order": "spins opposed in half of the Mn–Mn pairs at 5.88 Å", "energy_meV_per_magnetic_atom": -0.4}, {"order": "parallel spins", "energy_meV_per_magnetic_atom": 0}]}, "structure": {"cell": {"a": 8.316}, "sites": [["Tl", "8c", 0.25, 0.25, 0.25], ["Mg", "4a", 0, 0, 0], ["Mn", "4b", 0.5, 0.5, 0.5], ["F", "24e", 0.2423, 0, 0]], "relaxed_in": "r²SCAN+U (U = 1.7 eV on Mn)", "starting_structure": "a calculated one from the Alexandria database"}, "ground_state": {"method": "r²SCAN+U", "program": "dft", "energy_above_hull_meV_per_atom": 0}, "notes_on_the_results": {"notes": ["By their coarse meshes of k-points, the list's energies can be several meV off.", "The lowest orders that were compared lie within 1 meV per magnetic atom of each other, so in this method the crystal would order only below about 10 K, if at all, unless other pairs of spins couple more strongly.", "The magnetic order is undecided, since the lowest states are too close to rank with confidence. One of them has a net moment of 5.0 μB per formula unit, and the values are for another. Spins are opposed in 2/3 of the Mn–Mn pairs at 5.88 Å and in none at 8.32 Å. The spins form alternating (100) layers, 4.2 Å apart.", "This is the lowest state found from three collinear starts. The list's distances and energies, per Mn, are from rougher runs with fewer k-points, on the structure relaxed from parallel spins. With the full k-points, and relaxed only where that promised a gain, this state lies 0.5 meV per Mn below parallel spins. Relaxing this order promised next to no gain, so its structure is the one to which the parallel start relaxed. The gap depends on the order: in r²SCAN+U and on the same k-points, another state, with a net moment of 5.0 μB per formula unit, has a gap that is 0.07 eV wider."]}}